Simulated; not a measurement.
{"formula": "BaZr3N4", "space_group": "P6_3/mmc", "property": "optical response and colour of a metal", "method": {"name": "r²SCAN", "program": "dft", "known_error": "In our tests on 21 metals, its reflectance near 633 nm missed the measured one by 4 percentage points in the median, but by 19 to 28 in copper, TiN and AuAl₂, and in an earlier test by 38 in VN."}, "notes": ["The spectrum is that of independent particles, without local fields or spin–orbit coupling. The free electrons' damping isn't calculated, but taken as 0.1 eV. The transitions between bands are smeared by 0.1 eV, and their lifetimes, which would smooth peaks and dips, are left out.", "A reflectance is a flat surface's at normal incidence, and the colour is that of its mirror reflection in daylight. They and ε are means over polarisations. The film is free-standing and has that mean ε, and the sunlight is AM1.5G. The sphere is far smaller than the wavelength, and a value for a range is a mean over photon energy. The dip is the lowest clear local minimum from 390 to 750 nm, and its place is only rough.", "The lowest plasmon is taken as the first energy at which ε₁ rises through zero with an ε₂ under 2, or under 5 if that zero is sharp. The strongest peak of energy loss can lie far higher."], "structure": {"cell": {"a": 3.311, "c": 23.297}, "sites": [["Ba", "2c", "1/3", "2/3", 0.25], ["Zr", "2a", 0, 0, 0], ["Zr", "4f", "1/3", "2/3", 0.6147], ["N", "4e", 0, 0, 0.1624], ["N", "4f", "1/3", "2/3", 0.0563]], "relaxed_in": "r²SCAN", "starting_structure": "a guess, made by putting other elements into a known structure and scaling its cell"}, "values": {"unscreened_plasma_energy_of_free_electrons_eV": 4.62, "least_unscreened_plasma_energy_over_polarisations_eV": 4.29, "polarisation_of_plasmon_and_onset": "across c", "lowest_plasmon_eV": 2.13, "interband_onset_eV": null, "width_of_clear_window_above_plasmon_eV": 0.25, "reflectance_percent": {"450 nm": 18, "550 nm": 10, "633 nm": 61, "650 nm": 66}, "permittivity_at_633_nm": {"ε1": -2.6, "ε2": 1.6}, "dip_in_reflectance": {"wavelength_nm": 530, "reflectance_percent": 7}, "interband_ε2": {"0.5 eV": 14, "0.75 eV": 24, "1 eV": 20, "1.25 eV": 11, "1.5 eV": 5.5, "2 eV": 1.3, "3 eV": 2.4, "5 eV": 6.7}, "plasmonic_quality_−ε1/ε2_at_633_nm": 1.6, "colour_CIELAB": {"L*": 53, "a*": 48, "b*": 11, "C*": 49}, "sunlight_absorbed_by_an_opaque_piece_percent": 44, "daylight_through_a_10_nm_film_percent": 86, "width_of_hyperbolic_range_eV": 0.0, "absorption_of_a_small_sphere_in_water_um2_per_um3": {"400 to 700 nm": 28, "700 to 1350 nm": 9.7}, "mean_interband_ε2_from_800_to_2500_nm": 15}, "ground_state": {"method": "r²SCAN", "program": "dft", "energy_above_hull_meV_per_atom": 62, "magnetic_order": "none"}, "notes_on_the_results": {"notes": ["The free electrons' plasma energy is 4.62 eV (4.8 across c and 4.3 along c). The plasmon is given for light polarised across c, where the crystal conducts best. With the transitions between bands, the lowest plasmon lies at 2.13 eV, where that polarisation's ε₁ rises through zero and ε₂, with the free electrons' part, is 1.1. By axis, the lowest plasmons are: 2.13 eV across c and 2.27 eV (a zero at 0.57 eV is too damped) along c.", "Up to 8 eV, the mean ε₂ of the transitions between bands has local peaks of 23 at 0.8 eV and 9.8 at 7.0 eV. For light polarised across c, the ε₂ of the transitions between bands is already over 1 at 0.3 eV, the lowest energy that is looked at, so no onset is given. But it falls under 1 higher up. Counting only energies below 5 eV, it stays there longest from 2.07 eV, and that stretch ends at 2.38 eV. It stays under 1 from the plasmon up to 2.38 eV, which is a clear window of 0.25 eV.", "At 633 nm, by axis, ε is −2.2 + 1.6i across c and −3.5 + 1.7i along c. Depending on the polarisation, it reflects 56% across c and 70% along c, a contrast of 14 points.", "Between 0.5 and 5 eV, a small sphere of it in water absorbs with its most prominent peak at 1.91 eV, where its cross-section for each volume is 99 μm² per μm³ and ε is −4.3 + 1.8i for the polarisation that absorbs most. The sphere's plasmon needs ε₁ near −3.5 and a small ε₂.", "From 0.57 eV to 0.73 eV, ε₁ is negative for one polarisation and positive for another, and that is the widest of several such stretches. But to count as hyperbolic it has to be larger in size than ε₂ in both, and no such range is 0.05 eV wide. Within that stretch it comes nearest at 0.64 eV, where ε is −64 + 16i across c and 12 + 46i along c."]}, "run_times": {"this_property": ["r²SCAN single point with independent-particle optics (16 atoms, 338 k-points, 177 bands, k·p interpolation between the k-points): 2.6 min on 4 vCPUs (AMD EPYC)."]}}